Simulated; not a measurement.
{"formula": "Au4InSn12", "space_group": "Im-3", "property": "Mössbauer parameters", "of": {"nucleus": "197Au"}, "method": {"name": "r²SCAN", "program": "dft", "known_error": "Those of linear gold(I) were 11 to 38% too small, and those of square-planar gold(III) up to 1.9 mm/s off, most of all where the measured one is near zero."}, "notes": ["Spin–orbit coupling is left out, which can move the gradients at and beside Au, In and Sn. In our tests it moved some heavy elements' by next to nothing, and Bi's in Bi₂Se₃ by over half.", "The line was fitted to shifts from −1.47 to +2.45 mm/s, so one outside that range may be further off.", "The remaining notes are on the crystal's structure and ground state.", "r²SCAN puts grey tin, the reference for Sn, about 0.1 eV per atom too far below white tin, the metal (against the real difference in Mehl et al., arXiv:2010.07168). So a metal's formation energy can be about 0.1 eV too high for each Sn atom, as our fit to measured intermetallics also finds, with a wide scatter. That changes its energy above the hull only where elemental Sn is a competing phase."], "values": {"sites": {"Au": {"isomer_shift_mm_per_s": null, "quadrupole_splitting_mm_per_s": 0.88, "Vzz_1e21_V_per_m2": 8.27, "asymmetry": 0, "Vzz_axis": "along ⟨111⟩"}}}, "structure": {"cell": {"a": 9.649}, "sites": [["Au", "8c", 0.25, 0.25, 0.25], ["In", "2a", 0, 0, 0], ["Sn", "24g", 0, 0.1532, 0.3468]], "relaxed_in": "r²SCAN", "starting_structure": "a calculated one from the Alexandria database"}, "ground_state": {"method": "r²SCAN", "program": "dft", "energy_above_hull_meV_per_atom": 53, "magnetic_order": "none"}, "notes_on_the_results": {"notes": ["The parameters are for atoms at rest. Velocities are for the γ ray of 77.3 keV. The splitting has the sign of eQVzz, for the ground level's tabulated quadrupole moment Q of +547 mb (Stone, IAEA, INDC(NDS)-0833, 2021).", "At Au the isomer shift comes out as +3.67 mm/s.", "At Au, a coarser mesh of k-points changes the quadrupole splitting by 0.05 mm/s.", "By Löwdin's projections in the DFT code, Au's d orbitals hold 9.54 electrons, and dxy + dx²−y² − (dxz + dyz)/2 − dz² is −0.04, with z along the axis of Vzz. These counts move charge from anions to cations, so they compare only between sites with like neighbours, and to about 0.03 electron. A positive imbalance makes Vzz more positive, but uneven p orbitals, which aren't counted, often outweigh it.", "The isomer shift is against a source in Pt, from the density at the nucleus by a straight line that is fitted to the measured shifts of 12 sites. It misses those by nearly a fifth of their range, so the shift isn't given as a value."]}, "run_times": {"this_property": ["r²SCAN single point with electric field gradients (17 atoms, 8×8×8 k-mesh): 78 s on 4 vCPUs (Intel Xeon).", "r²SCAN single point with electric field gradients on a coarser k-mesh as a check (17 atoms, 6×6×6 k-mesh): 53 s on 4 vCPUs (Intel Xeon).", "r²SCAN single point (17 atoms, 6×6×6 k-mesh): 65 s on 4 vCPUs (Intel Xeon).", "Together these used 13 vCPU-minutes."]}}